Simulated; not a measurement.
{"formula": "Ag2SbCl8", "space_group": "C2/m", "property": "Bader charges", "method": {"name": "r²SCAN+rVV10, with Bader's analysis of the density", "program": "our DFT code", "known_error": "In our tests on over 100 crystals, our DFT code's and VASP's mean charges of an element differed by 0.01 e in the median, and by about 0.3 e at most, in perchlorates, where our DFT code's match a calculation with all the electrons."}, "notes": ["Sites are numbered by element in the order of the structure's list, and are given only where an element's atoms differ by 0.05 e or more.", "A Bader charge is not an oxidation state: in a salt it's usually smaller, and in an alloy it also counts how the atoms share the space.", "Our own script averages the atoms' charges, and gives any maximum of the density on a bond between two like atoms of a non-metal or metalloid to those atoms.", "Electrons between the atoms, as in an electride, count as an atom's unless the density has a maximum there.", "The values leave out spin–orbit coupling."], "caution": "The crystal's structure or ground state is in some doubt; see the notes after the results.", "values": {"mean_charges_e": {"Ag": 0.72, "Sb": 2.28, "Cl": -0.46}, "charges_of_unlike_sites_e": {"Cl1": -0.51, "Cl2": -0.35, "Cl3": -0.5}, "mean_basin_volumes_Å3": {"Ag": 19.5, "Sb": 12.7, "Cl": 28.8}}, "structure": {"cell": {"a": 9.989, "b": 9.627, "c": 6.175, "beta": 105.05}, "sites": [["Ag", "4i", 0.3254, 0, 0.477], ["Sb", "2a", 0, 0, 0], ["Cl", "4i", 0.1516, 0, 0.7564], ["Cl", "4i", 0.4726, 0, 0.2063], ["Cl", "8j", 0.1422, 0.1776, 0.2269]], "relaxed_in": "r²SCAN+rVV10", "starting_structure": "a calculated one from the Alexandria database"}, "ground_state": {"method": "r²SCAN+rVV10", "program": "our DFT code", "energy_above_hull_meV_per_atom": 79, "magnetic_order": "none"}, "notes_on_the_results": {"notes": ["The remaining notes are on the crystal's structure and ground state.", "The ground state's Fermi level lies about 0.5 eV below a gap of about 0.4 eV, with 1 hole between them for every 11 atoms.", "By the formula's charges, there are holes on its Ag or its anions, which r²SCAN+rVV10 may spread too far. So the real crystal may have moments or a gap, as most other salts with such holes do in our calculations."]}, "run_times": {"this_property": ["Our DFT code, r²SCAN+rVV10 single point with Bader charges (11 atoms, 320 k-points): 18 s on 16 vCPUs (Intel Xeon)."]}}